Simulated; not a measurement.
{"formula": "Ba2Mg(BO3)2", "space_group": "R-3m", "property": "point defect", "of": {"defect": "Li on Mg's site"}, "method": {"name": "r²SCAN supercell at one k-point, searched from several starting structures in PBEsol, corrected for its size, and set against HSE06's band edges", "program": "VASP 6.6.1, with our DFT code for the band edges and the permittivity, and pydefect 0.10.1 for the correction", "known_error": "Twenty-four acceptors' levels were 0.26 eV from measured ones on average, and mostly too deep, and localised holes were up to 0.8 eV too deep; formation energies were 0.5 eV off for Schottky and Frenkel pairs, nearly all in halides, and a like calculation of neutral oxygen vacancies was 0.8 eV off."}, "notes": ["Charges from +1 to −1 were calculated, in a supercell of 66 atoms whose images lie 9.9 Å apart. There, at one mean-value k-point, away from Γ, VASP relaxed eight defect structures with PBEsol, and then, with r²SCAN, the best at each charge that the defect held. A relaxation stops, often at its first step in the second functional, once it is predicted to gain under 4 meV more in the first or 8 meV in the second, and that gain is counted. One that runs out of steps may have up to 50 meV left. The size correction (after Kumagai and Oba) uses a static permittivity of 10.7 to 12.5 by axis.", "The remaining notes are on the crystal's structure and ground state.", "The gap in r²SCAN is typically 20 to 30% too narrow, by our tests."], "caution": "Some of these results are doubtful; see the notes after them.", "structure": {"cell": {"a": 5.352, "c": 16.563}, "sites": [["Ba", "6c", 0, 0, 0.2238], ["Mg", "3a", 0, 0, 0], ["B", "6c", 0, 0, 0.4101], ["O", "18h", 0.1495, 0.8505, 0.5908]], "relaxed_in": "r²SCAN", "starting_structure": "a measured one from the Crystallography Open Database"}, "values": {"host_band_gap_eV": 6.61, "stable_charges": [0, -1], "further_charges_may_be_stable": true, "transition_levels": [{"charges": "0/-1", "above_valence_band_eV": 0.95, "below_conduction_band_eV": 5.65, "kind": "hole localised at the defect"}], "formation_energy_with_fermi_level_at_valence_band_top_eV": {"0": 1.6, "-1": 2.55}, "formation_energy_with_fermi_level_in_mid_gap_eV": -0.75, "growth_for_these_energies": {"favours_the_defect": "most", "chemical_potentials_from_elements_at_0_K_eV": {"Li": -3.04, "Mg": -5.24}, "in_equilibrium_with": ["O₂ gas at 1000 K and 1 bar", "solid Ba₃(BO₃)₂ from our own calculations", "solid LiBa₂B₅O₁₀ from the Materials Project", "solid LiBaBO₃ from the Materials Project"]}, "unpaired_electrons": {"0": 1, "-1": 0}, "capture_of_a_carrier": {"charge_before": 0, "captures": "electron", "zero_phonon_line_eV": 5.65, "relaxation_energy_eV": 1.2, "mean_phonon_energy_meV": 79, "huang_rhys_factor": 15.3, "classical_barrier_to_nonradiative_capture_eV": 4.13, "emission_peak_if_radiative_eV": 4.45, "emission_width_at_300_K_eV": 0.76}}, "ground_state": {"method": "r²SCAN", "program": "our DFT code", "energy_above_hull_meV_per_atom": 0, "magnetic_order": "none"}, "notes_on_the_results": {"notes": ["Aligned by the mean electrostatic potential, HSE06's valence-band top lies 0.86 eV below r²SCAN's, and its conduction-band bottom 0.24 eV above r²SCAN's, whose gap is 5.50 eV with the supercell's settings. Unless it is said below, a deep level stays put while those edges move, so its depth changes by that edge's shift.", "At the level (0/−1) the hole is localised on a pair of O that were 2.40 Å apart. Its energy is taken from the orbital that it empties, in the distorted cell with that orbital filled, since r²SCAN would spread it out, and moves with the valence-band top from r²SCAN to HSE06. It isn't known whether the defect can turn positive, since no starting structure put a second hole into the first one's distortion.", "At a charge of −1, it has 6 O at 2.19 to 2.23 Å, where Mg had 6 O at 2.12 Å. At a charge of 0 the defect has the localised hole. It is shared by two O, which close from 2.40 to 2.22 Å and hold 56% and 32% of its orbital.", "At a charge of 0 the defect can capture an electron from the conduction-band bottom, which frees 5.65 eV. The atoms then move, by 3.1 amu^½ Å in mass-weighted distance, and give 1.20 eV to phonons, so the emission peaks at 4.45 eV. Of that relaxation, 0.40 eV is the correction for the cell's size, mostly for the ions' polarisation beyond it. The motion and its forces are only those within the cell. By the forces that set off that motion, the phonons' mean energy is 79 meV, and so the Huang–Rhys factor is 15. That makes the band 0.72 eV wide at half its height in the cold, and 0.76 eV at 300 K. The two states' parabolas cross 4.1 eV up, which is the classical barrier to capture without light. Any error in HSE06's gap passes into these energies. Stiff modes rule the phonons' mean energy, so the Huang–Rhys factor is a lower bound. The electron is taken from its band's edge, though by this method it first traps itself in this crystal, by 0.84 eV, which would lower the zero-phonon line by as much. In our tests in GaN, this method's emission peaks were 0.15 to 0.9 eV too low.", "By this method a hole also traps itself in the perfect crystal, by 0.44 eV, so no more than the rest of its depth binds it to the defect.", "O₂ is taken as no richer than at 1000 K and 1 bar, and all else is at 0 K. With the Fermi level less than 4.06 eV below the conduction-band bottom its energy is below zero, so it would form until it had pushed the Fermi level back.", "Only the nearest neighbours are listed, so longer bonds may be left out. HSE06 often makes so wide a gap too narrow, by a few tenths of an eV or, in the widest, by over 2 eV, so levels may lie further from one edge or both than is given, and one just inside the true gap may be missed. The edges' error also passes into the formation energies of charged states, and of those with a shallow or localised carrier."]}, "run_times": {"this_property": ["Our DFT code, r²SCAN single point (11 atoms, 108 k-points): 3 s on 4 vCPUs (AMD EPYC 9R45).", "Our DFT code, HSE06 single point with band energies (11 atoms, 50 k-points, bands at 1 k-point): 16 s on 16 vCPUs (AMD EPYC).", "Our DFT code, r²SCAN single point with band energies (11 atoms, 196 k-points, bands at 4 k-points): 7 s on 4 vCPUs (AMD EPYC).", "Our DFT code, r²SCAN DFPT Γ-point phonons, permittivity and Born charges with their ground state (11 atoms, 108 k-points, further k-points of its own for the field's response): 48 s on 4 vCPUs (Intel Xeon 6975P-C).", "pydefect, finite-size charge corrections, 12 runs: 2 to 4 s each on 4 vCPUs, summing to 28 s.", "Its runs, timed or not, include those on the perfect crystal, and any on an element, but not those behind its hull of competing phases."]}}